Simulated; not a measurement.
{"series": "Exchange of hydroxide, oxide or water for C₃H₆O₃, to give M(VI) with 1 × L-lactate, at a net charge of −1", "what_changes": "the element M", "about": "These values are gathered from the members' own records, and the series may have further members that aren't given here. A pair of members is compared in the methods that have both. The methods disagree on it if two put it in opposite orders, each by more than any stated margin, and it's otherwise too close to tell if one is within that margin. Signs are counted likewise. A percentage is null where the mean size is within the margin. Agreement between methods doesn't show that they're right.", "quantities": [{"quantity": "log₁₀ K of exchange, with 12 outer waters", "methods_and_checks": ["Single points in def2-TZVPD and SMD water, with any CCSD(T) in a local approximation (DLPNO) and near its basis limit, on B3LYP-D4's structures and vibrations of the lowest forms that a learned potential proposed, at 25 °C. Any CCSD(T) has ωB97M-V's outer waters. All methods share their arrangements, which scatter by about 6 kJ/mol a solute, so small differences between members may be chance. We found too few measured constants of this sort to check it. As a rough guide, this is the check of our binding constants. Against 553 binding constants that were measured, or follow from measured constants, ωB97M-V's values with 12 outer waters were 2.5 powers of ten off on average (50% of their mean size), with a mean error of +1.8.", "The local approximation can err more for a metal's oxo ions than for other species. On seven such reactions it was within 0.04 eV of canonical CCSD(T) for four, and off by 1.0, 2.2 and 2.3 powers of ten for the rest, the last being for HMnO₄'s pKa with no outer waters, which it puts at −2.0 against the canonical −4.3 (about 50% off)."], "members": [{"member": "Mo", "note": "[MoO₃(OH)]⁻ + C₃H₆O₃ ⇌ [MoO₂(C₃H₄O₃)(OH)(H₂O)]⁻.", "ωB97M-V": 3.1, "PBE0-D3(BJ)": 0.8, "r²SCAN-D4": 3.1, "CCSD(T)": 2.7}, {"member": "W", "note": "[WO₃(OH)]⁻ + C₃H₆O₃ ⇌ [WO₂(C₃H₄O₃)(OH)(H₂O)]⁻.", "ωB97M-V": 10.2, "PBE0-D3(BJ)": 6.5, "r²SCAN-D4": 8.5, "CCSD(T)": 9.0}], "agreement": {"margin": 0.5, "all methods": {"on_each_member's_sign": {"agree": 2, "disagree": 0}, "on_each_pair's_order": {"agree": 1, "disagree": 0}}, "PBE0-D3(BJ) against ωB97M-V": {"on_each_member's_sign": {"agree": 2, "disagree": 0}, "on_each_pair's_order": {"agree": 1, "disagree": 0}, "mean_difference": -3.0, "mean_absolute_difference_as_percent_of_the_mean_size": 45.1, "mean_absolute_difference_in_changes_between_members_as_percent_of_their_mean_size": 19.7}, "r²SCAN-D4 against ωB97M-V": {"on_each_member's_sign": {"agree": 2, "disagree": 0}, "on_each_pair's_order": {"agree": 1, "disagree": 0}, "mean_difference": -0.85, "mean_absolute_difference_as_percent_of_the_mean_size": 12.8, "mean_absolute_difference_in_changes_between_members_as_percent_of_their_mean_size": 23.9}, "CCSD(T) against ωB97M-V": {"on_each_member's_sign": {"agree": 2, "disagree": 0}, "on_each_pair's_order": {"agree": 1, "disagree": 0}, "mean_difference": -0.8, "mean_absolute_difference_as_percent_of_the_mean_size": 12.0, "mean_absolute_difference_in_changes_between_members_as_percent_of_their_mean_size": 11.3}}}, {"quantity": "log₁₀ K of exchange, with no outer waters", "methods_and_checks": ["Single points in def2-TZVPD and SMD water, with any CCSD(T) in a local approximation (DLPNO) and near its basis limit, on B3LYP-D4's structures and vibrations of the lowest forms that a learned potential proposed, at 25 °C. Each species' form was chosen by ωB97M-V, allowing for outer waters, and so needn't be its lowest without them, or in another method. We found too few measured constants of this sort to check it. As a rough guide, this is the check of our binding constants. Against 553 binding constants that were measured, or follow from measured constants, ωB97M-V's values with no outer waters were 9.3 powers of ten off on average (185% of their mean size), with a mean error of +9.3.", "The local approximation can err more for a metal's oxo ions than for other species. On seven such reactions it was within 0.04 eV of canonical CCSD(T) for four, and off by 1.0, 2.2 and 2.3 powers of ten for the rest, the last being for HMnO₄'s pKa with no outer waters, which it puts at −2.0 against the canonical −4.3 (about 50% off)."], "members": [{"member": "Mo", "note": "[MoO₃(OH)]⁻ + C₃H₆O₃ ⇌ [MoO₂(C₃H₄O₃)(OH)(H₂O)]⁻.", "ωB97M-V": 1.7, "PBE0-D3(BJ)": 0.6, "r²SCAN-D4": 2.9, "LC-ωPBE-D3(BJ)": 1.5, "CCSD(T)": 1.2}, {"member": "W", "note": "[WO₃(OH)]⁻ + C₃H₆O₃ ⇌ [WO₂(C₃H₄O₃)(OH)(H₂O)]⁻.", "ωB97M-V": 5.8, "PBE0-D3(BJ)": 4.5, "r²SCAN-D4": 6.4, "LC-ωPBE-D3(BJ)": 5.9, "CCSD(T)": 4.6}], "agreement": {"margin": 0.5, "all methods": {"on_each_member's_sign": {"agree": 2, "disagree": 0}, "on_each_pair's_order": {"agree": 1, "disagree": 0}}, "PBE0-D3(BJ) against ωB97M-V": {"on_each_member's_sign": {"agree": 2, "disagree": 0}, "on_each_pair's_order": {"agree": 1, "disagree": 0}, "mean_difference": -1.2, "mean_absolute_difference_as_percent_of_the_mean_size": 32.0, "mean_absolute_difference_in_changes_between_members_as_percent_of_their_mean_size": 4.9}, "r²SCAN-D4 against ωB97M-V": {"on_each_member's_sign": {"agree": 2, "disagree": 0}, "on_each_pair's_order": {"agree": 1, "disagree": 0}, "mean_difference": 0.9, "mean_absolute_difference_as_percent_of_the_mean_size": 24.0, "mean_absolute_difference_in_changes_between_members_as_percent_of_their_mean_size": 14.6}, "LC-ωPBE-D3(BJ) against ωB97M-V": {"on_each_member's_sign": {"agree": 2, "disagree": 0}, "on_each_pair's_order": {"agree": 1, "disagree": 0}, "mean_difference": -0.05, "mean_absolute_difference_as_percent_of_the_mean_size": 4.0, "mean_absolute_difference_in_changes_between_members_as_percent_of_their_mean_size": 7.3}, "CCSD(T) against ωB97M-V": {"on_each_member's_sign": {"agree": 2, "disagree": 0}, "on_each_pair's_order": {"agree": 1, "disagree": 0}, "mean_difference": -0.85, "mean_absolute_difference_as_percent_of_the_mean_size": 22.7, "mean_absolute_difference_in_changes_between_members_as_percent_of_their_mean_size": 17.1}}}, {"quantity": "the product's shortest bond from the centre to that ligand, in Å", "methods_and_checks": ["B3LYP-D4 in C-PCM water, with no outer waters. Each species' form was chosen by ωB97M-V, allowing for outer waters, and so needn't be its lowest without them, or in another method."], "members": [{"member": "Mo", "note": "In [MoO₂(C₃H₄O₃)(OH)(H₂O)]⁻.", "B3LYP-D4": 1.93}, {"member": "W", "note": "In [WO₂(C₃H₄O₃)(OH)(H₂O)]⁻.", "B3LYP-D4": 1.95}]}]}